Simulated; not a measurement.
{"formula": "CoSn4", "space_group": "Ccce", "property": "magnetic moments under pressure", "method": {"name": "r²SCAN, from cells of slightly less and more volume with the shape and atoms relaxed, at 0 K", "program": "dft", "known_error": "In our tests of r²SCAN on three strongly magnetic metals, the net moment's fall with pressure was within 12% of the measured one in two of them, but three times too small in YFe₂, and in 29 crystals whose d ln m/d ln V was 1 or more, another meta-GGA found no magnetic order in half, and typically differed by a factor of two in the rest."}, "notes": ["The values leave out spin–orbit coupling.", "The remaining notes are on the crystal's structure and ground state.", "r²SCAN puts the magnetic metals Cr, Fe and Co too low in energy beside many of their compounds, so one that has been made can seem unstable, most of all where that element is among its competing phases. r²SCAN puts grey tin, the reference for Sn, about 0.1 eV per atom too far below white tin, the metal (against the real difference in Mehl et al., arXiv:2010.07168). So a metal's formation energy can be about 0.1 eV too high for each Sn atom, as our fit to measured intermetallics also finds, with a wide scatter. That changes its energy above the hull only where elemental Sn is a competing phase."], "caution": "Some of these results are doubtful; see the notes after them.", "structure": {"origin_choice": 2, "cell": {"a": 6.184, "b": 11.729, "c": 6.169}, "sites": [["Co", "4a", 0, 0.25, 0.25], ["Sn", "16i", 0.198, 0.1241, 0.5533]], "relaxed_in": "r²SCAN", "starting_structure": "a calculated one, made by putting other elements into a structure from the Materials Project or the Crystallography Open Database and relaxing it with the learned potential PET-OMat"}, "values": {"log_moment_slope_with_log_volume": null, "hydrostatic_bulk_modulus_GPa": null}, "ground_state": {"method": "r²SCAN", "program": "dft", "energy_above_hull_meV_per_atom": 87, "magnetic_order": "antiferromagnetic", "kind_of_order_is_decided_in_this_method": false}, "notes_on_the_results": {"notes": ["Under pressure the cell has a strain that costs next to nothing, so no slope is given.", "Its elastic constants didn't settle whether the structure is mechanically stable, and these results are for it with its symmetry kept.", "The remaining notes are on the crystal's structure and ground state.", "The magnetic order is undecided, since the lowest states are too close to rank with confidence. Only some starts reach its moments, and DFT often gives such a metal moments that the real one lacks, so this one's may not be real."]}, "run_times": {"this_property": ["r²SCAN relaxation in a fixed cell, 4 runs (10 atoms, 448 k-points, spin-polarised): from 40 s (1 step) to 2.3 min (4 steps) on 16 vCPUs (AMD EPYC), summing to 5.5 min."]}}